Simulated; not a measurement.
{"formula": "Ta5Mo4Fe", "space_group": "P4/mmm", "property": "magnetocrystalline anisotropy and orbital moments", "method": {"name": "r²SCAN with spin–orbit coupling, in the projected form, by second variation, summed by tetrahedra", "program": "dft", "known_error": "On 20 ferromagnetic metals in our tests, given their measured structures and orders, it had the measured easy direction for 16 and the anisotropy constant within a factor of two for 10, but another order can reverse its sign. r²SCAN has no unique form for spins that can tilt. On 60 random magnets with small cells, in the DFT code but with smearing, older PAW data and coarser k-meshes, the spin–orbit part in its multicollinear form, which we trust less, differed from the projected form's by a median of 21%, and had the other sign for 6. In the projected form, second variation came within 10% of self-consistent runs for 56 of the 58 of those that had both."}, "notes": ["With so heavy an element, second variation can be a third off a self-consistent result.", "The anisotropy is for 0 K, and includes the dipolar energy. We haven't tested the orbital moments against measurements.", "An element's sites are numbered as they come in the structure.", "The remaining notes are on the crystal's structure and ground state.", "r²SCAN puts the magnetic metals Cr, Fe and Co too low in energy beside many of their compounds, so one that has been made can seem unstable, most of all where that element is among its competing phases.", "r²SCAN can give a metal moments that are too large, or that the real one lacks, and can choose the wrong order."], "caution": "The crystal's structure or ground state is in some doubt; see the notes after the results.", "structure": {"cell": {"a": 3.199, "c": 15.869}, "sites": [["Ta", "1a", 0, 0, 0], ["Ta", "2g", 0, 0, 0.2039], ["Ta", "2g", 0, 0, 0.4051], ["Mo", "2h", 0.5, 0.5, 0.1016], ["Mo", "2h", 0.5, 0.5, 0.3057], ["Fe", "1d", 0.5, 0.5, 0.5]], "relaxed_in": "r²SCAN", "starting_structure": "a calculated one from the Alexandria database"}, "values": {"anisotropy_constant_MJ_per_m3": 2.4, "anisotropy_energy_meV_per_magnetic_atom": 2.4, "easy_axis": "c", "direction_is_clear_of_the_k_point_error": true, "orbital_moments_μB": {"spins along c": {"Ta2": -0.004, "Ta3": -0.004, "Mo2": 0.007, "Fe": 0.074}, "spins along a": {"Ta2": -0.005, "Ta3": -0.021, "Mo2": 0.005, "Fe": 0.073}}}, "ground_state": {"method": "r²SCAN", "program": "dft", "energy_above_hull_meV_per_atom": 19, "magnetic_order": "antiferromagnetic", "kind_of_order_is_decided_in_this_method": false}, "notes_on_the_results": {"notes": ["In the calculated order, spins are parallel out to 14.31 Å, and opposed in all of the Fe–Fe pairs at 15.87 Å and in none at 15.99 Å. The real crystal's pattern can be another.", "Spin–orbit coupling is added to the collinear state by second variation. In r²SCAN the spin moments within atomic spheres are Ta3 ±0.26, Fe ±1.83 μB.", "The easy axis is c. Spins at right angles to it, along a, cost 2.43 meV per magnetic atom more, so K = 2.40 MJ/m³, to within about 0.20 from the k-points and how they are summed.", "In meV per magnetic atom, the energy along a less that along c is made of +2.22 from spin–orbit coupling in second variation with smearing, +0.22 from removing the smearing and −0.01 from the dipolar fields between the atoms (without a sample's shape). Half the change in each element's spin–orbit energy is Ta +2.04, Mo −0.01, Fe −0.03. That splits what two elements cause together equally between them, and would add up to the first part if second order were exact.", "Orbital moments are means over a site's atoms, projected on orthogonalised (Löwdin) atomic orbitals, in second variation, and positive where parallel to the atom's spin.", "The dipolar part is summed over the spin density of the run without spin–orbit coupling. It leaves out each atom's field on itself, taking an atom to be all the points that lie nearest to it.", "In its projected form, r²SCAN sees the spin density only along the direction that is being tested, so a tilt of the spins away from that direction has no exchange field.", "The finest k-mesh has 1,296 points. The directions' energies are summed on it by tetrahedra, which have no smearing but converge more slowly with the k-mesh. The density, the spin and orbital moments and the elements' shares have a Gaussian smearing of 0.1 eV. The PAW data and the cutoff, of 561 eV, are the defaults of the DFT code.", "The remaining notes are on the crystal's structure and ground state.", "The magnetic order is undecided, since the lowest states are too close to rank with confidence."]}, "run_times": {"this_property": ["r²SCAN single point (20 atoms, 162 k-points, spin-polarised): 3.4 min on 8 vCPUs (Intel Xeon).", "NumPy and SciPy, dipolar sum over the spin density: 24 s on 8 vCPUs (Intel Xeon).", "r²SCAN single point with force-theorem magnetic anisotropy, continued from the converged state, 2 runs (20 atoms, 162 k-points, spin-polarised): 7.3 min and 24 min (1,296-point k-mesh for the non-self-consistent bands) on 8 vCPUs (Intel Xeon).", "Together these used 4.7 vCPU-hours."]}}